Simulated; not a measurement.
{"formula": "Y3Zn", "space_group": "Immm", "property": "magnetic ground state among collinear orders", "method": {"name": "r²SCAN", "program": "dft", "known_error": "On metals with no moment on V to Ni or in an f shell in our tests, it told rightly whether a magnet has a net moment or is an antiferromagnet in 4 of 7, gave moments to 7 of 18 that have no magnetic order, and made weak magnets' moments several times too large. Its competing phases and elements may have used any of our builds. Put on one zero, their energies agreed within 0.13 meV per atom in nine of ten, but about one magnetic run in fifty ended in another state."}, "structure": {"cell": {"a": 3.703, "b": 5.252, "c": 11.425}, "sites": [["Y", "2a", 0, 0, 0], ["Y", "4j", 0.5, 0, 0.2911], ["Zn", "2c", 0.5, 0.5, 0]], "relaxed_in": "r²SCAN", "starting_structure": "a calculated one from the Alexandria database"}, "values": {"magnetic_order": "none", "kind_of_order_is_decided_in_this_method": true, "net_moment_μB_per_formula_unit": 0.0}, "ground_state": {"method": "r²SCAN", "program": "dft", "energy_above_hull_meV_per_atom": 47}, "notes_on_the_results": {"notes": ["No lower state came from starting with parallel or opposed spins."]}}